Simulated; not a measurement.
{"material": "amorphous Hf₃₆La₃₄Zr₃₀ oxide", "family": "amorphous high-κ oxides", "design": {"base": "Zr", "second": "Hf", "second_percent": 36, "third": "La", "third_percent": 34, "fourth": null, "fourth_percent": 0, "nitrogen": 0}, "nominal_atomic_percent": {"Hf": 12.72, "La": 12.01, "O": 64.66, "Zr": 10.6}, "method": "One cell of this glass, which learned potentials quenched from the melt and DFT then relaxed. One cell's values scatter about the glass's. Springs kept the hot anions from pairing. So fast a quench leaves more disorder than a real glass has, and the composition may really crystallise or unmix. VASP then calculated the cells in r²SCAN+rVV10 at one k-point, without spin. A cell counts as relaxed if no force is over 0.15 eV/Å. A learned potential proposes how the ions follow a strain or a field, and directions in which it slides are pinned. That can leave one cell's modulus a fifth too high. The moduli are Voigt's averages, an upper bound. Neighbours are counted within 1.32 times the cation's usual distance to its three nearest anions, and their means are over the cations. The mean bond length averages each kind of bond's median. The formation energy is from the elements' crystals and molecules, whose runs had their own cutoff and k-meshes, with no correction. The electrons' responses are plain r²SCAN's. The spectrum is of independent electrons on a finer mesh, with the empty bands raised by HSE06's shift. Tauc's line is fitted where α is 30,000 to 200,000 per cm, and no gap is given where it ends well below the cells' lowest transitions. The index is at 633 nm, from ε∞ in a finite field, with that spectrum's dispersion.", "check_against_measurements": {"summary": "Against measurements on dense films and bulk glasses of oxides and oxynitrides, this method's mean error, and its root-mean-square error in a change, were: density 1% low and 5% (45 cases); Young's modulus 18% low and 21% (29 cases); index 1% high and 3% (34 cases); dielectric constant κ 3% low and 37% (76 cases); Tauc gap 13% low and 23% (31 cases, and 1 with no value). Over amorphous materials of all sorts, they were 1% high and 2% for 50 bond lengths, and 1% high and 13% for 53 coordination numbers. No formation energy or thermal conductivity was compared.", "properties": {"density": {"bar": "met", "least_change_taken_as_resolved": "12%"}, "Young's modulus": {"bar": "missed, with an error in a change of 21% (23% among films), against a bar of 11% and 64% for predicting no change", "least_change_taken_as_resolved": "26%"}, "refractive index": {"bar": "missed, with an error in a change of 4.1% among films, against a bar of 3.5% and 19% for predicting no change", "least_change_taken_as_resolved": "7%"}, "dielectric constant κ": {"bar": "missed, with an error in a change of 37% (45% among films), against a bar of 15% and 90% for predicting no change", "least_change_taken_as_resolved": "57%"}, "Tauc gap": {"bar": "missed, with an error in a change of 23%, against a bar of 9% and 39% for predicting no change", "least_change_taken_as_resolved": "26%"}, "mean bond length": {"bar": "missed, with an error in a change of 2.7% among films, against a bar of 2% and 22% for predicting no change", "least_change_taken_as_resolved": "4%"}, "mean coordination number": {"bar": "missed, with an error in a change of 13% (15% among films), against a bar of 10% and 69% for predicting no change", "least_change_taken_as_resolved": "17%"}}}, "known_limit": "In the comparison with measurements, five of nine films with much La or Zr had a calculated κ of 1.6 to 1.8 times the measured one, though two of LaLuO₃ had a third too little. So a rise in κ that comes from adding either may not be real.", "atoms_in_the_cell": {"Hf": 13, "La": 12, "O": 64, "Zr": 10}, "density_g_per_cm3": 7.17, "youngs_modulus_gpa": 130.477, "mean_coordination": 6.629, "mean_bond_length_angstrom": 2.264, "formation_energy_ev_per_atom": -3.77, "static_dielectric_constant": 20.473, "refractive_index": 2.088, "tauc_gap_ev": 5.545, "bulk_modulus_gpa": 113.146, "shear_modulus_gpa": 49.884, "electronic_dielectric_constant": 4.232, "hse06_gap_between_levels_at_gamma_ev": 5.441, "failures": [], "structure_from_the_learned_potential": {"cubic_cell_side_angstrom": 11.132, "positions_angstrom": {"Hf": [[10.792, 10.674, 4.002], [4.624, 1.392, 7.557], [7.12, 7.812, 10.652], [10.237, 9.6, 7.153], [5.619, 2.836, 1.177], [7.396, 2.749, 8.884], [3.73, 6.513, 6.004], [0.343, 3.137, 2.376], [5.122, 8.796, 3.403], [6.413, 5.838, 2.749], [4.593, 9.504, 9.256], [7.664, 10.59, 8.699], [2.518, 9.352, 6.042]], "La": [[6.276, 4.018, 5.789], [10.021, 2.758, 5.98], [6.918, 10.815, 1.247], [9.364, 5.919, 8.138], [1.618, 4.147, 7.464], [0.247, 6.261, 4.606], [1.59, 7.712, 8.928], [2.927, 1.521, 10.894], [6.953, 0.244, 5.19], [4.825, 5.097, 9.562], [10.327, 1.506, 10.264], [3.296, 1.117, 3.953]], "O": [[5.146, 7.511, 10.05], [10.613, 0.323, 5.972], [2.802, 6.174, 10.724], [8.112, 3.804, 7.258], [10.804, 4.99, 6.436], [7.218, 1.708, 2.256], [11.086, 9.532, 2.242], [9.57, 3.267, 1.328], [8.64, 8.933, 0.423], [10.094, 5.934, 0.375], [8.073, 2.278, 4.855], [5.852, 9.86, 7.673], [2.496, 5.141, 5.012], [6.859, 1.106, 7.675], [10.844, 1.351, 3.091], [10.606, 7.875, 8.082], [5.457, 3.254, 8.103], [6.439, 9.862, 10.232], [8.278, 9.93, 6.684], [6.598, 3.563, 10.549], [0.928, 3.312, 0.329], [7.516, 5.941, 9.727], [5.628, 8.596, 1.294], [1.146, 9.969, 7.48], [5.094, 1.023, 0.717], [4.036, 3.535, 0.11], [8.364, 7.158, 6.112], [0.76, 7.822, 0.339], [4.891, 5.704, 4.37], [3.529, 8.584, 7.788], [9.126, 3.641, 9.676], [2.825, 2.177, 8.166], [5.619, 6.418, 6.914], [8.702, 10.287, 3.725], [2.594, 0.274, 1.845], [9.696, 10.721, 8.764], [3.047, 9.154, 10.666], [3.185, 8.57, 2.299], [5.119, 1.882, 5.615], [4.255, 0.313, 9.26], [9.665, 7.211, 3.142], [3.323, 0.122, 6.467], [7.947, 1.082, 10.039], [4.803, 3.329, 2.988], [0.956, 0.019, 10.853], [7.801, 8.316, 8.731], [1.367, 5.284, 2.272], [1.661, 10.415, 4.528], [3.253, 5.663, 7.807], [6.505, 9.02, 5.124], [4.541, 5.915, 1.81], [7.528, 6.498, 1.053], [7.136, 4.194, 1.727], [0.586, 5.478, 9.236], [10.466, 8.831, 5.168], [10.328, 3.964, 3.825], [6.878, 7.657, 3.281], [7.569, 4.818, 4.062], [2.238, 2.944, 3.02], [5.351, 10.714, 3.386], [3.966, 8.333, 5.016], [1.79, 7.435, 6.15], [1.426, 2.286, 5.722], [0.115, 2.127, 8.185]], "Zr": [[8.366, 4.732, 0.132], [10.065, 7.859, 1.273], [1.376, 0.934, 7.113], [8.395, 3.17, 3.044], [1.645, 9.852, 1.109], [3.297, 4.71, 3.138], [6.731, 8.103, 6.951], [0.973, 5.382, 0.107], [3.889, 7.587, 0.715], [8.51, 8.354, 4.447]]}}, "structure_relaxed_by_dft": {"cubic_cell_side_angstrom": 11.111, "positions_angstrom": {"Hf": [[10.761, 10.651, 3.987], [4.61, 1.386, 7.551], [7.097, 7.804, 10.644], [10.218, 9.569, 7.141], [5.615, 2.84, 1.179], [7.376, 2.74, 8.871], [3.728, 6.511, 6.003], [0.359, 3.134, 2.369], [5.111, 8.772, 3.392], [6.409, 5.834, 2.755], [4.578, 9.483, 9.232], [7.656, 10.561, 8.694], [2.51, 9.33, 6.019]], "La": [[6.262, 4.008, 5.777], [9.993, 2.74, 5.958], [6.905, 10.801, 1.245], [9.364, 5.877, 8.144], [1.628, 4.129, 7.424], [0.225, 6.231, 4.599], [1.609, 7.664, 8.88], [2.922, 1.52, 10.883], [6.93, 0.236, 5.195], [4.831, 5.107, 9.532], [10.306, 1.524, 10.234], [3.293, 1.116, 3.952]], "O": [[5.124, 7.508, 10.036], [10.587, 0.321, 5.963], [2.797, 6.155, 10.697], [8.091, 3.783, 7.245], [10.773, 4.964, 6.428], [7.233, 1.721, 2.215], [11.056, 9.519, 2.235], [9.568, 3.289, 1.317], [8.616, 8.942, 0.418], [10.07, 5.939, 0.325], [8.035, 2.268, 4.839], [5.844, 9.844, 7.656], [2.507, 5.127, 5.012], [6.844, 1.095, 7.669], [10.811, 1.354, 3.084], [10.579, 7.854, 8.081], [5.446, 3.245, 8.095], [6.406, 9.845, 10.212], [8.254, 9.89, 6.675], [6.591, 3.548, 10.546], [0.938, 3.289, 0.324], [7.457, 5.93, 9.71], [5.613, 8.578, 1.291], [1.144, 9.94, 7.465], [5.073, 1.026, 0.725], [4.024, 3.549, 0.143], [8.36, 7.143, 6.111], [0.777, 7.79, 0.359], [4.895, 5.726, 4.362], [3.546, 8.544, 7.742], [9.103, 3.641, 9.651], [2.811, 2.173, 8.151], [5.616, 6.38, 6.916], [8.672, 10.276, 3.725], [2.582, 0.268, 1.843], [9.684, 10.705, 8.743], [3.03, 9.144, 10.629], [3.178, 8.56, 2.304], [5.091, 1.883, 5.613], [4.243, 0.311, 9.247], [9.646, 7.195, 3.135], [3.318, 0.111, 6.464], [7.934, 1.073, 10.036], [4.834, 3.354, 3.009], [0.944, 0.041, 10.833], [7.786, 8.312, 8.732], [1.345, 5.265, 2.276], [1.65, 10.413, 4.531], [3.245, 5.658, 7.807], [6.483, 8.972, 5.123], [4.545, 5.919, 1.803], [7.544, 6.498, 1.059], [7.126, 4.202, 1.729], [0.588, 5.436, 9.205], [10.455, 8.819, 5.149], [10.315, 3.953, 3.822], [6.882, 7.659, 3.254], [7.576, 4.827, 4.062], [2.259, 2.939, 2.988], [5.343, 10.692, 3.394], [3.946, 8.314, 4.994], [1.777, 7.414, 6.143], [1.436, 2.265, 5.679], [0.105, 2.13, 8.142]], "Zr": [[8.349, 4.73, 0.139], [10.034, 7.845, 1.27], [1.365, 0.919, 7.082], [8.388, 3.179, 3.04], [1.629, 9.836, 1.093], [3.303, 4.705, 3.125], [6.722, 8.073, 6.954], [0.968, 5.367, 0.097], [3.861, 7.578, 0.709], [8.485, 8.341, 4.446]]}}, "run_times": ["melt and quench on the learned potential PET-MAD-S 1.6 (with VASP's single points, to correct its pressure), 6 runs (99 to 102 atoms): 4,950 to 7,962 s each on 4 vCPUs (AMD EPYC, Intel Xeon).", "r²SCAN+rVV10 relaxation in VASP, 6 runs (99 to 102 atoms): 416 to 1,715 s each on 16 vCPUs (AMD EPYC, Intel Xeon).", "r²SCAN response to a field in VASP, 4 runs (99 to 102 atoms): 1,873 to 4,476 s each on 16 vCPUs (AMD EPYC, Intel Xeon).", "r²SCAN response to a field in VASP (again, by damped steps, as the Born charges had missed their sum rule), 2 runs (99 to 102 atoms): 3,258 to 4,797 s each on 16 vCPUs (AMD EPYC, Intel Xeon).", "r²SCAN+rVV10 force constants in VASP, 4 runs (99 to 102 atoms): 886 to 1,109 s each on 16 vCPUs (AMD EPYC, Intel Xeon).", "r²SCAN+rVV10 elastic constants in VASP, 6 runs (99 to 102 atoms): 1,206 to 3,062 s each on 16 vCPUs (AMD EPYC, Intel Xeon).", "HSE06 levels in VASP, 4 runs (99 to 102 atoms): 332 to 457 s each on 16 vCPUs (AMD EPYC, Intel Xeon).", "r²SCAN optical spectrum in VASP, 4 runs (99 to 102 atoms): 869 to 1,798 s each on 16 vCPUs (AMD EPYC, Intel Xeon)."]}